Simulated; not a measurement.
{"formula": "Li2Ba2UN4", "space_group": "C2/m", "property": "band gap", "method": {"name": "HSE06, without phonons or spin–orbit coupling, but for the values that name the coupling", "program": "dft", "known_error": "In our three tests on gaps that end in an empty f level, HSE06 without spin–orbit coupling lay 0 to 1.1 eV above the measured optical gap."}, "notes": ["The change that spin–orbit coupling makes to the gap is from HSE06 made self-consistent with it.", "Coordinates of k are in the reciprocal axes of the conventional cell.", "The remaining notes are on the crystal's structure and ground state.", "In our tests against measurement, r²SCAN bound U₂N₃ too strongly, by 0.12 to 0.15 eV per atom, though it had UN's formation energy right."], "values": {"band_gap_eV": 1.94, "gap_type": "direct", "valence_top_at": "zone-boundary point k = (1, 0, −0.5)", "conduction_bottom_at": "zone-boundary point k = (1, 0, −0.5)", "least_direct_gap_eV": 1.94, "band_gap_with_spin_orbit_eV": 1.94, "least_direct_gap_with_spin_orbit_eV": 1.94}, "structure": {"cell": {"a": 12.449, "b": 3.579, "c": 6.41, "beta": 111.45}, "sites": [["Li", "4i", 0.3218, 0, 0.0126], ["Ba", "4i", 0.1445, 0, 0.5861], ["U", "2a", 0, 0, 0], ["N", "4i", 0.1832, 0, 0.145], ["N", "4i", 0.4855, 0, 0.214]], "relaxed_in": "r²SCAN", "starting_structure": "a calculated one from the Alexandria database"}, "ground_state": {"method": "r²SCAN", "program": "dft", "energy_above_hull_meV_per_atom": 32, "band_gap_eV": 1.31, "band_gap_with_spin_orbit_eV": 1.22, "magnetic_order": "none"}, "notes_on_the_results": {"notes": ["The conduction bands are as low at a point near k = (0.9, 0, −0.26), to within 0.01 eV."]}, "run_times": {"this_property": ["HSE06 single point with band energies, 2 runs (9 atoms): 19 s (36 k-points, bands at 2 k-points) and 2.0 min (135 k-points, bands at 10 k-points) on 16 vCPUs (Intel Xeon).", "HSE06+SOC single point with band energies (9 atoms, 36 k-points, bands at 2 k-points): 3.6 min on 16 vCPUs (Intel Xeon).", "Together these used 95 vCPU-minutes."]}}